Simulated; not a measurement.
{"formula": "CuHgZrI6", "space_group": "Cm", "property": "relaxed structure and formation energy", "method": {"name": "r²SCAN+rVV10", "program": "our DFT code", "known_error": "On layered crystals in our tests, it missed measured formation enthalpies by 0.08 eV per atom and volumes by 1.9% on average. Its competing phases and elements may have used any of our builds. Put on one zero, their energies agreed within 0.13 meV per atom in nine of ten, but about one magnetic run in fifty ended in another state."}, "notes": ["DFT took every step of the relaxation. No distortion of lower symmetry was looked for, except any that an order of spins or orbitals brings, so the crystal may be unstable against one.", "The values with spin–orbit coupling rest on a further run, with no atom moved. All the others leave it out. In our tests on six compounds, our DFT code and VASP differed by 0.01 eV per atom on average in the coupling's effect on the formation energy.", "The hull is built from a list of measured and predicted phases of these elements, in the same method. Most of those were relaxed by a learned potential and then loosely by DFT, which in a few left the potential's cell as it was.", "In our tests the cohesive energies of 22 transition metals missed by 0.4 eV per atom on average, and a compound carries its elements' errors in proportion.", "The states at the Fermi level are averaged over about 0.1 eV.", "A label such as I1 counts that element's sites, in the structure's order.", "Our list of phases has no other structure of this formula, so none was compared.", "r²SCAN binds monovalent Cu in halides too weakly against divalent Cu and the metal, by 0.3 to 0.5 eV for each Cu atom in our tests against measurement. So it makes the real CuCl, CuBr and CuI unstable, and halides with less Cu too stable."], "caution": "Some of these results are doubtful; see the notes after them.", "structure": {"cell": {"a": 7.499, "b": 12.366, "c": 7.712, "beta": 110.24}, "sites": [["Cu", "2a", 0, 0, 0], ["Hg", "2a", 0.0957, 0, 0.3814], ["Zr", "2a", 0.5795, 0, 0.8556], ["I", "2a", 0.3644, 0, 0.1083], ["I", "2a", 0.8261, 0, 0.6412], ["I", "4b", 0.318, 0.3355, 0.0927], ["I", "4b", 0.3493, 0.1647, 0.6348]], "relaxed_in": "r²SCAN+rVV10", "before_relaxation": {"source": "a calculated one from the Alexandria database", "space_group": "P1", "cell": {"a": 7.608, "b": 8.044, "c": 8.131, "alpha": 78.16, "beta": 72.31, "gamma": 62.71}, "sites": [["Cu", "1a", 0, 0, 0], ["Hg", "1a", 0.0721, 0.692, 0.4322], ["Zr", "1a", 0.4374, 0.9477, 0.9173], ["I", "1a", 0.0906, 0.1654, 0.1717], ["I", "1a", 0.2158, 0.913, 0.7025], ["I", "1a", 0.431, 0.6045, 0.1319], ["I", "1a", 0.526, 0.2181, 0.6876], ["I", "1a", 0.6773, 0.9564, 0.1461], ["I", "1a", 0.7989, 0.6285, 0.7608]]}}, "values": {"formation_energy_eV_per_atom": -0.623, "energy_above_hull_meV_per_atom": 78, "cohesive_energy_eV_per_atom": 2.8, "band_gap_eV": 0.0, "states_at_fermi_level_per_eV_per_atom": 0.16, "unenhanced_sommerfeld_coefficient_mJ_per_K2_per_mol_of_atoms": 0.39, "density_g_per_cm3": 5.53, "volume_Å3_per_atom": 37.27, "magnetic_order": "none", "list_of_orders": [{"order": "parallel spins", "energy_meV_per_magnetic_atom": -2.8}, {"order": "no moments", "energy_meV_per_magnetic_atom": 0}], "formation_energy_with_spin_orbit_eV_per_atom": -0.609, "band_gap_with_spin_orbit_eV": 0.0, "states_at_fermi_level_with_spin_orbit_per_eV_per_atom": 0.16, "dimensions_of_bonding": 2, "is_polar": true, "nearest_neighbours_Å": {"Cu–I": 2.57, "Cu–Hg": 2.78, "Zr–I": 2.83}, "neighbours": {"Cu": "4 I (1 at 2.57, 1 at 2.62 and 2 at 2.68 Å), 1 Hg at 2.78 Å and 1 Zr at 2.96 Å [CuI₄ tetrahedron, angles 99 to 120°]", "Hg": "1 Cu at 2.78 Å and 6 I at 3.00 to 3.38 Å", "Zr": "6 I at 2.83 to 2.93 Å and 1 Cu at 2.96 Å [ZrI₆ octahedron]", "I1, I2 and I3": "1 Cu at 2.57 to 2.68 Å, 1 Zr at 2.88 to 2.93 Å and 1 Hg at 3.20 to 3.38 Å", "I4": "1 Zr at 2.83 Å and 1 Hg at 3.00 Å (Zr–I–Hg 91°)"}, "lowest_mixture_of_other_formulas": [{"formula": "Cu2ZrI6", "space_group": "C2/c", "share_of_atoms": 0.5, "formation_energy_eV_per_atom": -0.682, "structure_is_by_analogy": true}, {"formula": "ZrI4", "space_group": "P2/c", "share_of_atoms": 0.278, "formation_energy_eV_per_atom": -1.061, "structure_is_from": "the Materials Project"}, {"formula": "HgI", "space_group": "I4/mmm", "share_of_atoms": 0.222, "formation_energy_eV_per_atom": -0.295, "structure_is_from": "the Materials Project"}], "energy_above_that_mixture_meV_per_atom": 78}, "notes_on_the_results": {"notes": ["The crystal's relaxation began in space group P1 with 9 atoms in the primitive cell, and ended within 0.03 Å of the higher symmetry of space group Cm.", "Through its 4 I, Cu shares faces with 1 Hg and 1 Zr, and corners with 1 Hg and 1 Zr. Through its 6 I, Hg shares a face with 1 Cu, edges with 2 Zr, and corners with 1 Cu and 2 Zr. Through its 6 I, Zr shares a face with 1 Cu, edges with 2 Hg, and corners with 1 Cu and 2 Hg.", "The strongest bonds, judged by their lengths, form layers, and the shortest contact between those is I–I at 4.15 Å.", "Started from a learned potential's guess instead, DFT relaxes the crystal into another form, which isn't clearly lower.", "The formation energy is relative to fcc Cu, solid Hg, ω-Zr (lower in r²SCAN+rVV10 than its usual form) and solid I₂.", "This is the lowest state found from seven collinear starts. The list's distances and energies, per Hg or Zr atom, are from rougher runs with fewer k-points, on the structure relaxed from parallel spins. With the two compared states relaxed and with the full k-points, the lowest of them loses its moments."]}, "run_times": {"relaxation_and_ground_state": ["The learned potential PET-MAD, first guess at the structure, which DFT may not use (9 atoms): 18 s on 4 vCPUs (AMD EPYC).", "Our DFT code, r²SCAN+rVV10 single point, 6 runs (9 atoms): from 29 s (60 k-points, light settings) to 51 s (3×3×3 k-mesh, spin-polarised) on 4 vCPUs (Intel Xeon), summing to 3.4 min.", "Our DFT code, r²SCAN+rVV10 single point, 25 runs (spin-polarised): from 12 s (9 atoms, 60 k-points, light settings) to 59 s (18 atoms, 32 k-points, light settings) on 16 vCPUs (Intel Xeon), summing to 14 min.", "Our DFT code, r²SCAN+rVV10 relaxation, 14 runs (9 atoms): from 12 s (48 k-points, 2 steps) to 3.5 min (120 k-points, spin-polarised, 10 steps) on 16 vCPUs (Intel Xeon), summing to 26 min.", "Our DFT code, r²SCAN+rVV10 single point with band energies (9 atoms, 180 k-points, bands at 379 k-points): 85 s on 16 vCPUs (Intel Xeon).", "Our DFT code, r²SCAN+rVV10 single point with density of states (9 atoms, 4×4×4 k-mesh, 8×8×8 k-mesh for the density of states): 29 s on 16 vCPUs (Intel Xeon).", "Our DFT code, r²SCAN+rVV10+SOC single point with density of states (9 atoms, 4×4×4 k-mesh, 8×8×8 k-mesh for the density of states): 3.4 min on 16 vCPUs (Intel Xeon).", "Together these used 12 vCPU-hours."]}}